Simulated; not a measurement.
{"material": "amorphous SiO₂/largely crystalline HfO₂ with an oxide layer of 75% Sr and 25% V", "family": "dipole layers between amorphous silica and largely crystalline hafnia", "design": {"dopant": "V", "codopant": "Sr", "share": 75}, "added_cations_1e14_per_cm2": {"Sr": 5.44, "V": 1.81}, "method": "Learned potentials made this structure. NEP89 quenched the two films, and PET-MAD relaxed them, and then, with every mass set to 25 u, melted the middle of the stack at 5000 K, held it at 3200 K for 4.5 ps, cooled it to 1400 K in 9 ps and then to 100 K, and relaxed it. r²SCAN at 500 eV (PAW, Γ point, dipole correction) then relaxed it for up to 12 steps, towards 0.12 eV/Å. Atoms tagged 0 stayed where the potentials put them, and those tagged 2 moved as one body. The undoped stacks' and crystalline oxides' values were calculated beforehand in the DFT code, with the same PAW files. A threshold shift is the vacuum step of a blank, which is the same stack with a layer of HfO₂, less this stack's.", "check_against_measurements": "This method missed its check: for six elements, differences between mean shifts were 0.32 V off, where 0.25 was allowed and predicting no change gives 0.44. That supports a large change's direction, and not its size. The other quantities are unchecked. Measured with Sr alone, in other stacks: the most negative of five caps of unknown dose (Kirsch et al., Applied Physics Letters, 2008), whose shifts were 0.25 to 0.6 V in size (Sivasubramani et al., VLSI Symposium 2007). No measured shift was compared for V.", "limits": "There is no silicon channel, gate metal or fixed charge, and the layer was put at the interface by hand. The potentials have no explicit long-range electrostatics. PET-MAD's energies favour large dipoles more than r²SCAN's do, so it probably exaggerates differences between layers. The slab's free faces can set its gap. The melt's height is fixed by an assumed volume for each oxide, which the added thickness mostly repeats.", "note": "This is one small glass. Its step scatters from glass to glass by 0.6 to 1.2 V, depending on the layer, so only the mean of many is a prediction. A state's shares are as the DFT code divides it among the atoms, and another division would give other shares.", "zero_of_the_shifts": "The blank only adds HfO₂ to HfO₂, which should shift nothing, yet its vacuum step lies 0.26 ± 0.05 V from that of the stack with no layer, for an unknown cause. So the zero of these shifts is unsure by about that much, and those from the blank were mostly more negative than the measured ones.", "threshold_shift_of_all_cells_V": {"mean": -0.966, "standard_error": 0.083, "cells": 128, "mean_from_the_stack_with_no_layer": -0.702}, "r2SCAN": {"vacuum_step_hafnia_less_silica_eV": -0.196, "slab_gap_eV": 1.536, "highest_filled_state_shares": {"Si": 0.03, "O": 0.96, "Hf": 0.0, "V": 0.0, "Sr": 0.01}, "lowest_empty_state_shares": {"Si": 0.01, "O": 0.28, "Hf": 0.01, "V": 0.69, "Sr": 0.01}, "threshold_shift_V": -1.599, "largest_force_left_eV_per_angstrom": 0.109, "dopants": {"Sr": {"effective_coordination_number": 4.68, "oxygen_bond_angstrom": 2.531, "share_of_its_oxygens_on_Si": 0.5, "share_of_its_oxygens_on_Hf": 0.5}, "V": {"effective_coordination_number": 3.92, "oxygen_bond_angstrom": 1.729, "share_of_its_oxygens_on_Si": 0.44, "share_of_its_oxygens_on_Hf": 0.33}}, "Si_O_Si_bridges": 41, "oxygens_on_one_Si": 14, "O_O_bonds": 0}, "structure_from_the_learned_potentials": {"cell_angstrom": [10.5, 10.5, 29.0], "elements": "Si O O Si O O Si O O O O O O O O O O O Si Si O Si O O O O Si Si O O Si O O Si Si O Si O Si Si O O O O Si Si O O O O O O O Si Si O O O Si Si Si O O Si O O O Si O O O Si O O O O Hf O O O O Hf O O O O Hf O O O O O O Hf O Hf O O Hf O O O O Hf Hf Hf Hf Hf O Hf Hf Hf Hf O Hf Hf Hf O Hf O O O O Hf O Hf O O O O O O O O O O Hf O O Hf O Hf O O V O O O Sr O O O V O O Sr O Sr O Sr O Sr Sr", "tags": "0010011010001101100100001001101110110010011110000110110111001001011101011112112111121122221212222122122211212111212211221112211122121222112221121111111111111111111", "positions_angstrom": [[9.808, 4.388, 5.942], [6.827, 3.411, 7.736], [0.568, 8.295, 9.982], [0.954, 9.727, 6.39], [6.502, 7.398, 5.394], [5.005, 6.742, 9.767], [3.024, 4.503, 9.138], [2.878, 5.903, 8.298], [8.556, 7.616, 9.751], [0.759, 0.532, 5.404], [5.803, 4.938, 5.946], [9.678, 7.114, 7.398], [5.211, 5.913, 12.366], [9.193, 3.676, 16.476], [9.866, 4.404, 7.557], [3.094, 8.313, 9.297], [0.953, 1.49, 10.7], [4.779, 7.23, 7.231], [6.358, 0.833, 6.378], [9.88, 1.787, 10.545], [8.28, 4.0, 5.548], [10.03, 7.358, 5.835], [0.396, 3.266, 5.45], [7.738, 0.859, 7.277], [6.081, 4.393, 10.228], [0.888, 8.255, 5.709], [6.811, 3.658, 6.14], [4.826, 6.628, 16.756], [5.031, 10.155, 12.69], [4.859, 0.7, 7.094], [0.013, 4.299, 9.022], [1.386, 5.294, 13.263], [8.04, 2.926, 14.113], [3.263, 0.778, 7.528], [5.815, 3.271, 9.044], [3.487, 4.825, 10.676], [3.914, 7.117, 8.574], [10.159, 9.804, 7.412], [8.054, 2.718, 15.784], [6.037, 6.415, 6.589], [4.265, 3.652, 8.555], [4.722, 0.414, 17.999], [5.952, 1.78, 9.555], [1.569, 3.809, 9.037], [0.963, 6.802, 12.952], [0.844, 1.93, 6.255], [7.196, 6.24, 7.748], [6.655, 10.052, 5.397], [10.175, 5.834, 5.268], [3.488, 1.71, 11.65], [10.392, 5.73, 9.724], [2.39, 1.992, 6.818], [2.377, 9.907, 11.165], [2.471, 0.912, 10.623], [7.415, 8.677, 5.791], [2.732, 7.933, 19.587], [9.66, 3.23, 9.896], [3.099, 0.931, 9.134], [9.21, 0.554, 7.924], [8.287, 7.394, 8.166], [7.911, 1.691, 13.086], [6.299, 2.237, 5.533], [8.869, 8.301, 5.147], [2.074, 8.427, 10.594], [10.222, 1.77, 7.454], [10.042, 6.942, 12.005], [9.075, 1.686, 11.932], [5.012, 5.484, 10.846], [7.6, 8.695, 7.433], [9.12, 0.636, 9.563], [2.43, 9.941, 7.058], [10.018, 7.128, 10.42], [3.21, 3.55, 16.417], [7.875, 0.184, 13.649], [6.177, 5.444, 19.944], [6.242, 9.008, 23.842], [6.366, 4.427, 18.058], [2.794, 5.416, 20.154], [2.744, 9.011, 23.844], [0.952, 5.365, 18.198], [8.216, 5.546, 18.165], [9.712, 9.367, 18.441], [9.439, 9.424, 16.264], [4.488, 6.606, 21.84], [0.719, 0.252, 18.083], [0.585, 7.961, 17.881], [4.486, 2.608, 23.416], [9.74, 6.569, 23.801], [0.99, 9.33, 22.031], [2.74, 3.756, 23.853], [9.847, 2.661, 19.965], [6.238, 1.315, 23.787], [7.692, 3.136, 18.835], [2.74, 10.445, 22.31], [0.982, 1.36, 21.831], [6.242, 10.446, 22.314], [4.486, 1.355, 21.83], [7.946, 8.194, 18.13], [9.741, 10.45, 22.317], [9.742, 9.013, 23.848], [9.737, 5.428, 20.196], [4.491, 9.328, 22.025], [7.99, 1.359, 21.834], [4.492, 7.862, 23.42], [1.018, 1.476, 19.656], [8.148, 1.48, 19.805], [0.988, 2.608, 23.421], [2.647, 4.136, 18.384], [6.235, 3.756, 23.843], [0.967, 6.864, 19.611], [7.976, 6.864, 19.692], [9.714, 4.125, 18.538], [7.993, 7.862, 23.421], [7.822, 8.286, 14.634], [6.238, 5.196, 22.32], [2.739, 5.197, 22.326], [4.402, 6.911, 19.733], [2.756, 0.221, 20.141], [0.991, 7.864, 23.426], [9.738, 1.317, 23.791], [6.133, 8.1, 19.922], [9.716, 7.97, 19.997], [0.961, 2.905, 18.07], [9.74, 5.199, 22.327], [7.994, 6.608, 21.838], [4.398, 1.936, 16.428], [8.021, 0.193, 18.338], [2.897, 0.806, 16.07], [7.991, 4.082, 22.034], [7.994, 9.331, 22.028], [4.897, 8.008, 17.666], [2.74, 6.569, 23.797], [6.559, 9.902, 16.229], [2.736, 1.314, 23.782], [0.989, 4.083, 22.039], [6.243, 6.566, 23.791], [6.341, 9.505, 18.365], [9.78, 0.151, 20.209], [4.486, 4.079, 22.028], [7.988, 2.61, 23.42], [9.738, 3.759, 23.853], [4.33, 1.427, 19.739], [6.215, 0.454, 20.148], [0.986, 6.61, 21.843], [8.024, 9.822, 15.349], [4.155, 5.68, 17.977], [4.784, 3.026, 18.432], [6.201, 5.824, 16.548], [0.615, 1.671, 16.053], [2.707, 2.711, 19.834], [6.475, 1.834, 12.245], [0.716, 7.657, 14.262], [4.848, 1.296, 12.74], [2.154, 7.428, 11.861], [4.623, 1.986, 14.26], [6.794, 10.462, 10.427], [4.061, 6.848, 15.38], [9.676, 6.978, 15.885], [8.649, 1.23, 15.882], [2.648, 9.298, 17.426], [6.523, 2.963, 16.358], [3.462, 4.789, 14.023], [5.595, 7.848, 13.768]]}, "structure_after_r2SCAN": {"cell_angstrom": [10.5, 10.5, 29.0], "elements": "Si O O Si O O Si O O O O O O O O O O O Si Si O Si O O O O Si Si O O Si O O Si Si O Si O Si Si O O O O Si Si O O O O O O O Si Si O O O Si Si Si O O Si O O O Si O O O Si O O O O Hf O O O O Hf O O O O Hf O O O O O O Hf O Hf O O Hf O O O O Hf Hf Hf Hf Hf O Hf Hf Hf Hf O Hf Hf Hf O Hf O O O O Hf O Hf O O O O O O O O O O Hf O O Hf O Hf O O V O O O Sr O O O V O O Sr O Sr O Sr O Sr Sr", "tags": "0010011010001101100100001001101110110010011110000110110111001001011101011112112111121122221212222122122211212111212211221112211122121222112221121111111111111111111", "positions_angstrom": [[9.808, 4.388, 5.942], [6.827, 3.411, 7.736], [0.633, 8.243, 9.864], [0.954, 9.727, 6.39], [6.502, 7.398, 5.394], [5.004, 6.686, 9.746], [3.012, 4.492, 9.124], [2.878, 5.903, 8.298], [8.575, 7.648, 9.744], [0.759, 0.532, 5.404], [5.803, 4.938, 5.946], [9.678, 7.114, 7.398], [5.196, 5.817, 12.329], [9.031, 3.221, 16.133], [9.866, 4.404, 7.557], [3.166, 8.362, 9.277], [0.91, 1.54, 10.591], [4.779, 7.23, 7.231], [6.358, 0.833, 6.378], [9.837, 1.794, 10.493], [8.28, 4.0, 5.548], [10.03, 7.358, 5.835], [0.396, 3.266, 5.45], [7.738, 0.859, 7.277], [6.073, 4.304, 10.216], [0.888, 8.255, 5.709], [6.811, 3.658, 6.14], [4.638, 6.236, 16.34], [4.944, 10.053, 12.159], [4.859, 0.7, 7.094], [-0.018, 4.309, 9.033], [1.263, 5.425, 13.264], [7.731, 2.769, 13.842], [3.263, 0.778, 7.528], [5.803, 3.197, 9.022], [3.467, 4.793, 10.665], [3.914, 7.117, 8.574], [10.159, 9.804, 7.412], [7.867, 2.339, 15.438], [6.037, 6.415, 6.589], [4.265, 3.652, 8.555], [4.567, 0.024, 17.524], [5.902, 1.675, 9.426], [1.541, 3.828, 9.025], [1.068, 6.965, 12.924], [0.844, 1.93, 6.255], [7.196, 6.24, 7.748], [6.655, 10.052, 5.397], [10.175, 5.834, 5.268], [3.369, 1.807, 11.566], [10.34, 5.717, 9.781], [2.39, 1.992, 6.818], [2.264, 9.95, 11.11], [2.403, 0.949, 10.563], [7.415, 8.677, 5.791], [2.524, 7.529, 19.014], [9.594, 3.234, 9.849], [3.089, 0.931, 9.113], [9.21, 0.554, 7.924], [8.287, 7.394, 8.166], [7.79, 1.528, 12.825], [6.299, 2.237, 5.533], [8.869, 8.301, 5.147], [2.101, 8.463, 10.529], [10.222, 1.77, 7.454], [10.132, 7.142, 11.999], [9.13, 1.683, 11.911], [5.02, 5.415, 10.814], [7.6, 8.695, 7.433], [9.095, 0.617, 9.548], [2.43, 9.941, 7.058], [10.046, 7.164, 10.409], [3.039, 3.15, 15.975], [7.647, -0.053, 13.105], [5.973, 5.075, 19.487], [6.052, 8.607, 23.368], [6.168, 4.04, 17.649], [2.599, 5.03, 19.691], [2.554, 8.61, 23.37], [0.774, 4.937, 17.75], [8.009, 5.146, 17.701], [9.521, 8.964, 17.977], [9.218, 9.03, 15.799], [4.298, 6.205, 21.366], [0.576, -0.219, 17.576], [0.316, 7.492, 17.369], [4.297, 2.207, 22.942], [9.55, 6.168, 23.327], [0.8, 8.929, 21.557], [2.55, 3.355, 23.38], [9.678, 2.225, 19.479], [6.048, 0.914, 23.313], [7.475, 2.779, 18.496], [2.551, 10.044, 21.837], [0.792, 0.959, 21.357], [6.052, 10.045, 21.84], [4.296, 0.954, 21.356], [7.754, 7.804, 17.669], [9.552, 10.049, 21.843], [9.552, 8.612, 23.375], [9.541, 5.039, 19.73], [4.301, 8.927, 21.551], [7.801, 0.958, 21.361], [4.302, 7.461, 22.947], [0.85, 1.022, 19.17], [7.96, 1.074, 19.335], [0.798, 2.207, 22.947], [2.468, 3.711, 17.957], [6.045, 3.356, 23.37], [0.783, 6.458, 19.137], [7.795, 6.474, 19.228], [9.546, 3.718, 18.119], [7.803, 7.461, 22.947], [7.76, 8.035, 13.936], [6.048, 4.795, 21.846], [2.549, 4.796, 21.852], [4.203, 6.551, 19.282], [2.572, -0.189, 19.696], [0.801, 7.463, 22.952], [9.548, 0.916, 23.318], [5.952, 7.729, 19.473], [9.538, 7.581, 19.532], [0.804, 2.465, 17.609], [9.55, 4.798, 21.853], [7.804, 6.207, 21.365], [4.239, 1.538, 16.042], [7.835, -0.173, 17.818], [2.8, 0.384, 15.503], [7.801, 3.681, 21.56], [7.804, 8.93, 21.554], [4.76, 7.614, 17.223], [2.551, 6.168, 23.323], [6.38, 9.422, 15.656], [2.546, 0.914, 23.308], [0.8, 3.682, 21.565], [6.054, 6.165, 23.318], [6.154, 9.113, 17.911], [9.594, -0.262, 19.717], [4.296, 3.678, 21.555], [7.798, 2.209, 22.947], [9.548, 3.358, 23.379], [4.133, 0.999, 19.287], [6.036, 0.035, 19.672], [0.796, 6.21, 21.369], [7.882, 9.479, 14.826], [3.965, 5.294, 17.543], [4.569, 2.646, 18.027], [5.953, 5.372, 16.034], [0.503, 1.22, 15.604], [2.512, 2.285, 19.391], [6.431, 1.758, 11.883], [0.939, 7.872, 14.223], [4.84, 1.192, 12.39], [2.256, 7.469, 11.794], [4.711, 1.668, 13.974], [6.765, 10.246, 10.294], [3.788, 6.589, 15.039], [9.578, 6.632, 15.386], [8.486, 0.854, 15.291], [2.333, 8.662, 16.524], [6.368, 2.495, 16.076], [3.353, 4.545, 13.704], [5.344, 7.852, 13.586]]}, "run_times": ["melt and quench of 2 cells with the learned potential PET-MAD, 64 runs (163 atoms): 2,560 to 5,248 s each on 4 vCPUs (AMD EPYC, Intel Xeon).", "r²SCAN relaxation, 128 runs (163 atoms): 107 to 1,574 s each on 16 vCPUs (AMD EPYC, Intel Xeon).", "HSE06 single point, 4 runs (163 atoms): 439 to 1,027 s each on 16 vCPUs (AMD EPYC, Intel Xeon)."]}